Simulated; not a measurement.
{"formula": "CsTlNpSe3", "space_group": "P2_1/m", "property": "band gap", "method": {"name": "HSE06, without phonons or spin–orbit coupling", "program": "dft", "known_error": "We have no test on such magnets, and in our tests on four magnetic dioxides of actinides HSE06 missed the measured gap by 0.3 eV on average."}, "notes": ["Whether the gap is direct is judged in the zone of the magnetic cell, which is twice as large as the crystal's primitive cell and folds its bands.", "HSE06 with spin–orbit coupling isn't set up here for magnets.", "Spin–orbit coupling, which is left out, splits a partly filled f shell, and may change this gap markedly.", "The remaining notes are on the crystal's structure and ground state.", "A partly filled 5f shell has several states in r²SCAN, and a calculation can end in one that is up to 0.1 eV per atom above the lowest, with another gap and another ranking of the magnetic orders.", "The ground state's moments on neptunium are the spins alone, without the orbital moments that spin–orbit coupling brings. The real moments on neptunium, and their order, may be quite different, or they may vanish.", "r²SCAN puts the filled 5f levels of neptunium too high and the empty ones too low, so the real gap may be much wider than r²SCAN's.", "r²SCAN+rVV10 can choose the wrong magnetic order, or give one to a crystal that really has none."], "caution": "The crystal's structure or ground state is in some doubt; see the notes after the results.", "structure": {"cell": {"a": 8.942, "b": 4.282, "c": 10.433, "beta": 97.1}, "sites": [["Cs", "2e", 0.0899, 0.25, 0.1854], ["Tl", "2e", 0.752, 0.25, 0.5054], ["Np", "2e", 0.4134, 0.25, 0.8276], ["Se", "2e", 0.1489, 0.25, 0.6701], ["Se", "2e", 0.4758, 0.25, 0.3107], ["Se", "2e", 0.6859, 0.25, 0.0121]], "relaxed_in": "r²SCAN+rVV10", "starting_structure": "a calculated one from the Alexandria database"}, "values": {"band_gap_eV": 1.71, "gap_type": "indirect", "least_direct_gap_eV": 1.91, "band_gap_with_spin_orbit_eV": null}, "ground_state": {"method": "r²SCAN+rVV10", "program": "dft", "energy_above_hull_meV_per_atom": 0, "band_gap_eV": 0.88, "band_gap_with_spin_orbit_eV": 0.78, "magnetic_order": "antiferromagnetic", "kind_of_order_is_decided_in_this_method": false}, "notes_on_the_results": {"notes": ["The remaining notes are on the crystal's structure and ground state.", "The magnetic order is undecided, since the lowest states are too close to rank with confidence.", "The gap depends on the order: in r²SCAN+rVV10 and on the same k-points, another state, with a net moment of 0.8 μB per formula unit, has a gap that is 0.08 eV narrower."]}, "run_times": {"this_property": ["HSE06 single point with band energies, 2 runs (24 atoms, 15 k-points, bands at 12 k-points, spin-polarised): 25 to 52 min each on 32 vCPUs (Intel Xeon).", "PBEsol+U single point, 2 runs (24 atoms, 6 k-points, spin-polarised): 2.1 to 8.9 min each on 4 vCPUs (Intel Xeon).", "PBEsol+U search for the lowest filling of the orbitals (24 atoms, 6 k-points, spin-polarised, light settings): 21 min on 4 vCPUs (Intel Xeon).", "Together these used 43 vCPU-hours."]}}